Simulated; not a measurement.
{"step": "C2H2* → CHC* + H*", "face": "TiSi(210)", "about": "Part of a network of reactions for the thermal atomic layer deposition of TiSi on itself. The slab was cut from the crystal at rev-vdW-DF2's lattice (a = 6.520, b = 3.632, c = 4.994 Å), and is 8.2 Å thick, with its lowest 56% of atoms held and Si outermost. In rev-vdW-DF2 it had the lowest surface energy of 38 endings of 9 low-index faces that aren't polar, each in its smallest cell, at chemical potentials midway between those of the film's equilibria with its two neighbouring solids. In rev-vdW-DF2's tests of this slab with Cl, CO and an adatom, a finer k-mesh than the energies' moved an energy of adsorption by up to 0.005 eV (0.3%), a wider cell (where the site was the same) by 0.006 eV (0.4%), and more held layers by 0.03 eV (1.6%), where the percentages are of those energies' mean size.", "method": "Plane-wave PAW DFT in our DFT code. rev-vdW-DF2 made the structures and vibrations, from starts that learned potentials proposed, and r²SCAN+rVV10, optB88-vdW and RPBE are single points on those structures. optB88-vdW is close kin to rev-vdW-DF2, so their agreement shows little, and RPBE has no dispersion, so it binds large fragments too weakly. A star marks what is adsorbed. Each fragment is alone in its cell on a clean face, where a film that grows is crowded and rough. Energies are electronic, with no zero-point energy unless they say so. The slab is Ti32Si32, with its lowest 36 atoms held, in a cell of 0.97 nm² by 25 Å, with a dipole correction. Its k-mesh is 2×2 shifted for structures and 3×3 shifted for energies, which are extrapolated from a Gaussian smearing of 0.2 eV. Each energy had a search for lower electronic states. rev-vdW-DF2's also tested for a magnet, and the other methods have spin only where it found one. Wavenumbers are with the slab held still, so by the reduced mass the stretch of a bond to one of its atoms is too low, by up to about half where that atom is much the lighter. Reactants and products are each at their lowest found, and apart, from runs that aren't among those timed here. Free molecules and solids were relaxed in rev-vdW-DF2 too, in cells and meshes of their own, and each method has one cutoff for them and the slab. Atoms count as bonded within 1.22 times the sum of their covalent radii plus 0.1 Å, and hollows of different stacking aren't told apart.", "search": "The learned potential PET-MAD began 18 scans and 40 guesses with the bonds half made, and refined the lowest, which it also tried at 24 other places. Another learned potential climbed from 32 copies of the lowest tops. DFT tried 2 of the lowest paths, and a lower one may exist. Moves between sites and conformers are taken to be faster than the step. One calculator jumped between all these structures, which is the likely cause of any warning on its trajectory's energy.", "known_errors": ["Against 15 barriers of small molecules on Ru, Rh, Ir and NiAl, derived from measurements (three are those of functionals that match molecular beams, one of them RPBE), the mean absolute error was 0.41 eV (46% of the mean size) in rev-vdW-DF2, 0.50 (55%) in r²SCAN+rVV10, 0.35 (39%) in optB88-vdW and 0.16 (18%) in RPBE. On average rev-vdW-DF2 put the 7 from the gas 0.56 eV (77%) too low, the 5 splittings on the surface 0.29 eV (31%) too low and the 3 recombinations 0.28 eV (22%) too high. In rev-vdW-DF2, 29 differences between them of over 0.2 eV (0.87 on average) were 58% off, and 86% had the right sign. So rev-vdW-DF2 missed our pass mark (0.2 eV and 25%, with differences under 50% off and 85% right in sign). RPBE met it. Trends between faces are barely tested. No measured case had a halogen, a precursor or a large ligand, or was on Mo or a silicide.", "A random 162 steps were searched again on PET-MAD alone, about three times as hard and from another seed. In rev-vdW-DF2 its top was over 0.1 eV lower (about 14% of a typical barrier) in 24, and that much higher in 11. Only 10 of the lower ones were converged saddles that lead to the products, and those were at most 0.5 eV lower.", "As a test of the program alone, VASP made r²SCAN+rVV10 single points on the same structures for 1099 steps of smaller fragments without spin. Its barriers differed from our DFT code's by a mean 0.004 eV (0.6% of their mean size), and by at most 0.03."], "outcome": "The top is a saddle that was converged on DFT's forces, with a negative curvature along its mode. DFT relaxations from its two sides gave the structures before and after it. Those could stop at 0.05 eV/Å, so either may be a shelf and no true minimum.", "top_above_the_reactants_eV": {"rev-vdW-DF2": 1.34, "r²SCAN+rVV10": 1.46, "optB88-vdW": 1.38, "RPBE": 1.4, "range": "0.12 eV, 9% of their mean size (0.12 eV without RPBE)"}, "top_above_the_free_molecule_eV": {"rev-vdW-DF2": -1.24, "r²SCAN+rVV10": -1.27, "optB88-vdW": -1.08, "RPBE": -0.39, "range": "0.88 eV, 88% of their mean size (0.19 eV without RPBE)", "signs": "agree"}, "reaction_energy_eV": {"rev-vdW-DF2": 0.61, "r²SCAN+rVV10": 0.65, "optB88-vdW": 0.61, "RPBE": 0.71, "range": "0.10 eV, 16% of their mean size (0.04 eV without RPBE)", "signs": "agree"}, "rates": {"about": "By transition-state theory, at kT/h over the highest in free energy of the top and the two sides, with no tunnelling, diffusion or count of equivalent paths. Where two fragments meet, a constant is per site, and is to be multiplied by both coverages. The adsorbate's atoms vibrate harmonically on a rigid slab, with imaginary modes and those under 50 cm⁻¹ raised to that, which understates the entropy of what is loosely bound.", "°C": [200, 300, 400], "forward": {"rev-vdW-DF2_zero_point_change_to_the_top_eV": -0.17, "rev-vdW-DF2_prefactor_over_the_top_at_300_°C_per_s": "1.3e+13", "log10_rate_constant_per_s": {"rev-vdW-DF2": [0.5, 2.8, 4.4], "r²SCAN+rVV10": [-0.7, 1.8, 3.6], "optB88-vdW": [0.2, 2.5, 4.1], "RPBE": [0.0, 2.3, 4.0], "range": [1.2, 1.0, 0.8], "range_without_RPBE": [1.2, 1.0, 0.8]}}, "backward": {"rev-vdW-DF2_zero_point_change_to_the_top_eV": -0.05, "rev-vdW-DF2_prefactor_over_the_top_at_300_°C_per_s": "1.1e+13", "log10_rate_constant_per_s": {"rev-vdW-DF2": [5.6, 7.0, 7.9], "r²SCAN+rVV10": [5.0, 6.4, 7.5], "optB88-vdW": [5.3, 6.7, 7.7], "RPBE": [6.2, 7.4, 8.3], "range": [1.2, 1.0, 0.8], "range_without_RPBE": [0.6, 0.6, 0.4]}}, "from_the_gas": {"about": "Of an ideal gas that is trapped at every collision, and then either leaves or takes this step, on 15 sites a nm².", "collisions_per_site_and_s_at_10_Pa": [16000.0, 14000.0, 13000.0], "log10_chance_per_collision": {"rev-vdW-DF2": [0.0, 0.0, 0.0], "r²SCAN+rVV10": [0.0, 0.0, 0.0], "optB88-vdW": [0.0, 0.0, 0.0], "RPBE": [0.0, -0.1, -0.4], "range": [0.0, 0.1, 0.4], "range_without_RPBE": [0.0, 0.0, 0.0]}}}, "in_rev-vdW-DF2": {"apart": {"C2H2*": "C to 1 Si and 2 Ti (×2)", "CHC*": "C to 1 Si and 2 Ti (×2)", "H*": "H to 1 Si and 2 Ti"}, "along_the_path": {"before": {"eV_against_the_top_on_the_structures_mesh": -1.35, "parting_C3–H4_Å": 1.1, "bonded": "C to 1 Si and 2 Ti (×2)"}, "top": {"eV_against_the_top_on_the_structures_mesh": 0.0, "parting_C3–H4_Å": 1.56, "bonded": "C to 1 Si and 2 Ti (×2); H to 1 Ti"}, "after": {"eV_against_the_top_on_the_structures_mesh": -0.72, "parting_C3–H4_Å": 2.57, "bonded": "C to 1 Si and 2 Ti (×2); H to 1 Si and 2 Ti"}}, "at_the_top": {"bonds_to_the_slab_Å": {"C1–Si(s)": [2.1], "C1–Ti(s)": [2.17, 2.41], "C3–Si(s)": [1.84], "C3–Ti(s)": [2.16, 2.37], "H4–Ti(s)": [1.84]}, "own_bonds_Å": {"C1–H2": 1.1, "C1–C3": 1.39}, "bader_charge_e": -1.97, "bader_charges_e": {"C1": -0.73, "H2": 0.07, "C3": -1.13, "H4": -0.18}, "work_function_eV": {"clean": 4.59, "with_it": 4.5}, "d_band_centre_of_the_bonded_atoms_when_clean_eV": 1.05, "largest_move_of_a_slab_atom_Å": 0.27, "wavenumbers_cm-1": "1110i 238 311 421 496 500 684 756 1015 1276 1390 3015", "structure_Å": "C1 0.00 0.00 0.91; H2 -0.09 -0.68 1.76; C3 0.84 1.10 0.83; H4 2.37 0.81 0.68; Si(s) -0.68 -1.12 -0.73; Ti(s) 1.69 -0.01 -0.81; Ti(s) -1.20 1.30 -0.35; Si(s) 0.91 2.81 0.15"}}, "notes": ["No barrier was sought between the gas and its adsorbed state."], "run_times": ["a search for a fragment's poses with the learned potential PET-MAD (68 atoms): 111 s on 16 vCPUs (AMD EPYC).", "a search for a step's saddles with the learned potential PET-MAD (68 atoms): 434 s on 16 vCPUs (Intel Xeon).", "rev-vdW-DF2 search for a saddle and its ends in our DFT code, with the learned potential PET-MAD choosing the steps (68 atoms): 337 s on 16 vCPUs (AMD EPYC).", "rev-vdW-DF2 relaxation of a slab in our DFT code (64 atoms): 52 s on 16 vCPUs (Intel Xeon).", "rev-vdW-DF2 single point on a slab in our DFT code, with a search for lower electronic states, 3 runs (64 to 68 atoms): 60 to 227 s each on 16 vCPUs (AMD EPYC, Intel Xeon).", "r²SCAN+rVV10 single point on a slab in our DFT code, with a search for lower electronic states, 2 runs (64 to 68 atoms): 99 to 346 s each on 16 vCPUs (AMD EPYC, Intel Xeon).", "optB88-vdW single point on a slab in our DFT code, with a search for lower electronic states, 2 runs (64 to 68 atoms): 34 to 72 s each on 16 vCPUs (AMD EPYC, Intel Xeon).", "RPBE single point on a slab in our DFT code, with a search for lower electronic states, 2 runs (64 to 68 atoms): 32 to 51 s each on 16 vCPUs (Intel Xeon).", "searches for saddles and their ends with a learned potential, and not DFT (68 atoms): 14 s on one shared H100.", "rev-vdW-DF2 force constants of an adsorbate by finite differences in our DFT code (68 atoms): 242 s on 16 vCPUs (AMD EPYC)."]}